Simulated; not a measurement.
{"material": "amorphous Si₅₄Ba₃₈Y₈ oxynitride with 44% N", "family": "silicate glasses and oxynitrides", "design": {"base": "Si", "second": "Y", "second_percent": 8, "third": "Ba", "third_percent": 38, "fourth": null, "fourth_percent": 0, "nitrogen": 44}, "nominal_atomic_percent": {"Ba": 16.56, "N": 24.83, "O": 31.6, "Si": 23.53, "Y": 3.49}, "method": "One cell of this glass, which learned potentials quenched from the melt and DFT then relaxed. One cell's values scatter about the glass's. Springs kept the hot anions from pairing. So fast a quench leaves more disorder than a real glass has, and the composition may really crystallise or unmix. VASP then calculated the cells in r²SCAN+rVV10 at one k-point, without spin. A cell counts as relaxed if no force is over 0.15 eV/Å. A learned potential proposes how the ions follow a strain or a field, and directions in which it slides are pinned. That can leave one cell's modulus a fifth too high. The moduli are Voigt's averages, an upper bound. Neighbours are counted within 1.32 times the cation's usual distance to its three nearest anions, and their means are over the cations. The mean bond length averages each kind of bond's median. The formation energy is from the elements' crystals and molecules, whose runs had their own cutoff and k-meshes, with no correction. The electrons' responses are plain r²SCAN's. The spectrum is of independent electrons on a finer mesh, with the empty bands raised by HSE06's shift. Tauc's line is fitted where α is 30,000 to 200,000 per cm, and no gap is given where it ends well below the cells' lowest transitions. The index is at 633 nm, from ε∞ in a finite field, with that spectrum's dispersion.", "check_against_measurements": {"summary": "Against measurements on dense films and bulk glasses of oxides and oxynitrides, this method's mean error, and its root-mean-square error in a change, were: density 1% low and 5% (45 cases); Young's modulus 18% low and 21% (29 cases); index 1% high and 3% (34 cases); dielectric constant κ 3% low and 37% (76 cases); Tauc gap 13% low and 23% (31 cases, and 1 with no value). Over amorphous materials of all sorts, they were 1% high and 2% for 50 bond lengths, and 1% high and 13% for 53 coordination numbers. No formation energy or thermal conductivity was compared.", "properties": {"density": {"bar": "met", "least_change_taken_as_resolved": "12%"}, "Young's modulus": {"bar": "missed, with an error in a change of 21% (23% among films), against a bar of 11% and 64% for predicting no change", "least_change_taken_as_resolved": "26%"}, "refractive index": {"bar": "missed, with an error in a change of 4.1% among films, against a bar of 3.5% and 19% for predicting no change", "least_change_taken_as_resolved": "7%"}, "dielectric constant κ": {"bar": "missed, with an error in a change of 37% (45% among films), against a bar of 15% and 90% for predicting no change", "least_change_taken_as_resolved": "45%"}, "Tauc gap": {"bar": "missed, with an error in a change of 23%, against a bar of 9% and 39% for predicting no change", "least_change_taken_as_resolved": "26%"}, "mean bond length": {"bar": "missed, with an error in a change of 2.7% among films, against a bar of 2% and 22% for predicting no change", "least_change_taken_as_resolved": "4%"}, "mean coordination number": {"bar": "missed, with an error in a change of 13% (15% among films), against a bar of 10% and 69% for predicting no change", "least_change_taken_as_resolved": "17%"}}}, "atoms_in_the_cell": {"Ba": 17, "N": 26, "O": 32, "Si": 24, "Y": 4}, "density_g_per_cm3": 4.209, "youngs_modulus_gpa": 74.017, "mean_coordination": 5.244, "mean_bond_length_angstrom": 2.324, "formation_energy_ev_per_atom": -2.314, "bulk_modulus_gpa": 50.083, "shear_modulus_gpa": 29.52, "failures": [], "structure_from_the_learned_potential": {"cubic_cell_side_angstrom": 11.899, "positions_angstrom": {"Ba": [[1.53, 4.068, 1.826], [7.443, 3.901, 0.913], [1.402, 6.881, 11.178], [8.124, 11.343, 0.949], [4.898, 7.064, 8.354], [8.856, 7.711, 8.785], [0.638, 7.187, 6.89], [4.128, 8.461, 1.057], [1.145, 11.486, 1.172], [11.481, 11.152, 9.55], [3.073, 3.778, 9.113], [4.536, 5.579, 3.839], [1.989, 0.135, 5.8], [5.199, 10.041, 4.201], [6.354, 2.709, 9.181], [8.752, 7.704, 4.894], [6.452, 1.863, 4.448]], "N": [[3.092, 2.042, 1.821], [10.459, 6.87, 0.84], [4.792, 3.699, 11.751], [9.973, 4.178, 11.43], [5.881, 10.381, 11.747], [10.354, 11.599, 2.778], [6.703, 4.591, 5.048], [3.74, 11.081, 1.58], [9.392, 11.227, 7.646], [6.531, 8.013, 10.283], [1.498, 1.036, 10.569], [9.251, 1.254, 4.819], [0.544, 4.919, 5.315], [7.879, 8.079, 1.037], [9.546, 4.912, 5.049], [6.944, 0.727, 7.359], [10.335, 8.782, 2.47], [8.167, 3.868, 7.301], [9.993, 10.271, 4.936], [6.067, 6.309, 0.658], [1.062, 7.581, 2.05], [5.456, 1.099, 1.241], [6.883, 10.385, 8.992], [7.959, 5.9, 2.896], [1.085, 4.82, 8.035], [0.729, 9.936, 3.708]], "O": [[10.188, 5.796, 7.627], [3.642, 1.276, 8.605], [8.321, 3.274, 3.18], [4.187, 0.535, 3.953], [2.446, 10.975, 9.044], [11.018, 2.014, 10.368], [2.235, 9.401, 11.157], [10.923, 6.341, 10.207], [0.17, 1.996, 0.896], [3.485, 5.787, 1.258], [3.086, 8.363, 3.749], [7.665, 11.187, 3.663], [11.218, 3.924, 3.078], [10.379, 8.695, 7.008], [1.451, 2.491, 6.544], [5.468, 4.586, 7.563], [7.189, 6.521, 6.995], [4.129, 0.227, 10.81], [9.87, 9.494, 11.645], [9.268, 1.812, 0.699], [4.157, 10.581, 6.361], [10.812, 3.387, 7.06], [4.478, 9.545, 9.511], [1.028, 3.781, 10.922], [2.28, 8.232, 8.789], [8.481, 2.157, 10.147], [11.058, 6.516, 3.655], [5.953, 7.753, 3.072], [0.004, 10.878, 7.014], [5.298, 3.52, 2.509], [8.404, 6.259, 11.036], [4.01, 6.053, 10.602]], "Si": [[11.13, 4.981, 4.295], [4.834, 11.608, 0.323], [9.974, 5.832, 11.455], [7.0, 6.979, 2.11], [8.078, 4.658, 4.037], [10.457, 10.274, 6.61], [10.942, 10.123, 3.43], [9.637, 2.544, 11.188], [3.988, 0.698, 2.365], [4.569, 5.385, 0.097], [4.604, 2.706, 1.248], [6.052, 9.62, 10.265], [7.776, 11.344, 8.013], [7.166, 7.228, 11.58], [11.303, 7.336, 2.265], [0.562, 2.247, 11.242], [2.86, 0.52, 9.83], [9.599, 4.587, 6.741], [6.857, 4.908, 6.715], [9.578, 8.431, 0.919], [0.686, 3.887, 6.652], [2.809, 9.469, 9.656], [1.614, 8.617, 3.237], [9.169, 11.623, 4.15]], "Y": [[4.937, 11.412, 8.002], [9.152, 1.68, 6.889], [10.175, 2.072, 2.723], [11.23, 4.369, 9.251]]}}, "structure_relaxed_by_dft": {"cubic_cell_side_angstrom": 11.871, "positions_angstrom": {"Ba": [[1.592, 4.048, 2.022], [7.417, 3.875, 0.937], [1.401, 6.818, 11.204], [8.137, 11.276, 0.997], [4.827, 7.066, 8.345], [8.807, 7.74, 8.771], [0.596, 7.174, 6.874], [4.148, 8.431, 1.034], [1.245, 11.541, 1.161], [11.449, 11.191, 9.527], [3.088, 3.791, 9.135], [4.522, 5.56, 3.863], [1.955, 0.041, 5.721], [5.24, 10.006, 4.211], [6.367, 2.714, 9.193], [8.692, 7.719, 4.872], [6.444, 1.845, 4.526]], "N": [[3.084, 1.954, 1.837], [10.399, 6.811, 0.845], [4.775, 3.664, 11.753], [9.829, 4.142, 11.293], [5.933, 10.392, 11.685], [10.367, 11.628, 2.759], [6.672, 4.582, 5.052], [3.821, 10.999, 1.626], [9.368, 11.174, 7.603], [6.454, 7.969, 10.27], [1.543, 1.149, 10.566], [9.315, 1.301, 4.862], [0.519, 4.907, 5.247], [7.829, 8.052, 1.041], [9.494, 4.906, 5.034], [6.91, 0.711, 7.343], [10.312, 8.803, 2.395], [8.136, 3.889, 7.306], [10.023, 10.272, 4.902], [6.038, 6.262, 0.67], [1.048, 7.513, 2.063], [5.481, 1.096, 1.274], [6.868, 10.271, 8.898], [7.944, 5.846, 2.866], [1.12, 4.758, 7.957], [0.756, 9.929, 3.634]], "O": [[10.169, 5.811, 7.595], [3.689, 1.301, 8.614], [8.264, 3.229, 3.187], [4.214, 0.514, 3.995], [2.428, 10.99, 9.063], [11.053, 2.045, 10.34], [2.221, 9.414, 11.187], [10.9, 6.326, 10.179], [0.176, 2.072, 0.93], [3.457, 5.766, 1.273], [3.106, 8.335, 3.717], [7.691, 11.229, 3.68], [11.111, 4.019, 2.986], [10.302, 8.634, 6.931], [1.395, 2.432, 6.361], [5.444, 4.586, 7.579], [7.139, 6.543, 6.974], [4.113, 0.229, 10.843], [9.782, 9.409, 11.523], [9.208, 1.793, 0.615], [4.139, 10.466, 6.367], [10.779, 3.396, 7.032], [4.445, 9.539, 9.516], [1.014, 3.889, 10.946], [2.242, 8.23, 8.812], [8.576, 1.957, 9.923], [10.973, 6.584, 3.692], [5.949, 7.711, 3.099], [0.028, 10.765, 7.037], [5.224, 3.518, 2.545], [8.365, 6.266, 10.992], [4.002, 6.023, 10.591]], "Si": [[11.053, 5.016, 4.264], [4.872, 11.576, 0.348], [9.923, 5.795, 11.398], [6.973, 6.933, 2.109], [8.038, 4.632, 4.035], [10.436, 10.224, 6.584], [10.936, 10.129, 3.377], [9.595, 2.492, 11.056], [4.034, 0.652, 2.4], [4.545, 5.346, 0.12], [4.58, 2.675, 1.278], [6.04, 9.589, 10.222], [7.753, 11.295, 7.979], [7.116, 7.2, 11.558], [11.248, 7.328, 2.258], [0.587, 2.338, 11.25], [2.88, 0.566, 9.837], [9.562, 4.597, 6.723], [6.826, 4.917, 6.716], [9.531, 8.383, 0.874], [0.692, 3.854, 6.566], [2.776, 9.476, 9.673], [1.627, 8.582, 3.205], [9.21, 11.656, 4.163]], "Y": [[4.907, 11.371, 7.98], [9.155, 1.689, 6.943], [10.154, 2.11, 2.658], [11.226, 4.378, 9.189]]}}, "run_times": ["melt and quench on the learned potential PET-MAD-S 1.6 (with VASP's single points, to correct its pressure), 6 runs (99 to 103 atoms): 7,947 to 8,556 s each on 4 vCPUs (AMD EPYC).", "r²SCAN+rVV10 relaxation in VASP, 6 runs (99 to 103 atoms): 423 to 2,513 s each on 16 vCPUs (AMD EPYC, Intel Xeon).", "r²SCAN response to a field in VASP, 4 runs (99 to 103 atoms): 1,524 to 5,309 s each on 16 vCPUs (AMD EPYC).", "r²SCAN+rVV10 force constants in VASP, 4 runs (99 to 103 atoms): 535 to 720 s each on 16 vCPUs (AMD EPYC, Intel Xeon).", "r²SCAN+rVV10 elastic constants in VASP, 5 runs (99 to 103 atoms): 842 to 1,217 s each on 16 vCPUs (AMD EPYC, Intel Xeon).", "HSE06 levels in VASP, 4 runs (99 to 103 atoms): 263 to 359 s each on 16 vCPUs (AMD EPYC).", "r²SCAN optical spectrum in VASP, 4 runs (99 to 103 atoms): 824 to 1,383 s each on 16 vCPUs (AMD EPYC).", "r²SCAN+rVV10 elastic constants in VASP, with no result: 1,148 s on 16 vCPUs (AMD EPYC)."]}